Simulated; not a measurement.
{"formula": "CeMgTl", "space_group": "P-62m", "property": "plasma frequency and Fermi velocity", "method": {"name": "r²SCAN", "program": "The DFT code and BoltzTraP2 26.3.1", "known_error": "In our tests on 28 metals, its plasma frequencies missed the measured ones by 13% in the median and were mostly too high, most of all in the magnets Fe and FeSn, at 1.7 and 2.6 times the measured."}, "notes": ["BoltzTraP2 interpolated the bands from 610 irreducible k-points. The sums over the Fermi surface are at 300 K, without spin–orbit coupling. The plasma frequency is Drude's, unscreened. All electrons are taken to have one mean free path λ, which isn't calculated. Correlations that make electrons heavier are left out.", "These are the figures of the magnetic order that is given, and can change much with that order.", "Where Ce's 4f states lie at the Fermi level, their correlation can make the real velocity and plasma frequency far lower.", "The remaining notes are on the crystal's structure and ground state.", "r²SCAN leaves the 4f electron of trivalent Ce at the Fermi level, which can make an insulator a metal. A partly filled 4f shell has several states in r²SCAN, and a calculation can end in one that is up to 0.1 eV per atom above the lowest.", "r²SCAN can give a metal moments that are too large, or that the real one lacks, and can choose the wrong order."], "caution": "Some of these results are doubtful; see the notes after them.", "values": {"plasma_frequency_eV": 0.57, "rms_fermi_velocity_1e5_m_per_s": 2.66, "resistivity_times_mean_free_path_1e-16_ohm_m2": 437, "lowest_plasma_frequency_eV": 0.38, "highest_plasma_frequency_eV": 0.84, "resistivity_times_mean_free_path_along_best_axis_1e-16_ohm_m2": 228, "resistivity_times_mean_free_path_along_worst_axis_1e-16_ohm_m2": 803}, "structure": {"cell": {"a": 7.777, "c": 4.794}, "sites": [["Ce", "3f", 0.4262, 0, 0], ["Mg", "3g", 0.7584, 0, 0.5], ["Tl", "1a", 0, 0, 0], ["Tl", "2d", "1/3", "2/3", 0.5]], "relaxed_in": "r²SCAN", "starting_structure": "a measured one from the Crystallography Open Database"}, "ground_state": {"method": "r²SCAN", "program": "dft", "energy_above_hull_meV_per_atom": 0, "magnetic_order": "antiferromagnetic"}, "notes_on_the_results": {"notes": ["The plasma frequency is 0.38 eV in the ab plane and 0.84 along c, with a root mean square of 0.57. On their own k-mesh, these sums have 0.050 states per eV and atom at the Fermi level.", "The resistivity times λ is 803 × 10⁻¹⁶ Ω m² in the ab plane and 228 along c, with a harmonic mean of 437.", "In this method it has few carriers, whose number rests on a slight overlap of the bands, so these figures are only rough.", "The remaining notes are on the crystal's structure and ground state.", "Spin–orbit coupling takes the ground state's density of states at the Fermi level from 0.06 to 0.09 per eV per atom."]}, "run_times": {"this_property": ["r²SCAN single point with band energies, 9 runs (18 atoms, 294 k-points, spin-polarised): from 2.0 min (bands at 21 k-points) to 12 min (bands at 610 k-points) on 16 vCPUs (AMD EPYC), summing to 51 min.", "BoltzTraP2, band interpolation and Boltzmann transport, 5 runs (18 atoms, 24 bands): from 4 s (21 irreducible k-points) to 12 s (610 irreducible k-points) on 4 vCPUs, summing to 30 s.", "Together these used 14 vCPU-hours."]}}